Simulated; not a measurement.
{"material": "amorphous SiO₂/largely crystalline HfO₂ with an oxide layer of 50% Rb and 50% Zr", "family": "dipole layers between amorphous silica and largely crystalline hafnia", "design": {"dopant": "Rb", "codopant": "Zr", "share": 50}, "added_cations_1e14_per_cm2": {"Rb": 3.63, "Zr": 3.63}, "method": "Learned potentials made this structure. NEP89 quenched the two films, and PET-MAD relaxed them, and then, with every mass set to 25 u, melted the middle of the stack at 5000 K, held it at 3200 K for 4.5 ps, cooled it to 1400 K in 9 ps and then to 100 K, and relaxed it. r²SCAN at 500 eV (PAW, Γ point, dipole correction) then relaxed it for up to 12 steps, towards 0.12 eV/Å. Atoms tagged 0 stayed where the potentials put them, and those tagged 2 moved as one body. The undoped stacks' and crystalline oxides' values were calculated beforehand in the DFT code, with the same PAW files. A threshold shift is the vacuum step of a blank, which is the same stack with a layer of HfO₂, less this stack's.", "check_against_measurements": "This method missed its check: for six elements, differences between mean shifts were 0.32 V off, where 0.25 was allowed and predicting no change gives 0.44. That supports a large change's direction, and not its size. The other quantities are unchecked. No measured shift was compared for Rb. No measured shift was compared for Zr.", "limits": "There is no silicon channel, gate metal or fixed charge, and the layer was put at the interface by hand. The potentials have no explicit long-range electrostatics. PET-MAD's energies favour large dipoles more than r²SCAN's do, so it probably exaggerates differences between layers. The slab's free faces can set its gap. The melt's height is fixed by an assumed volume for each oxide, which the added thickness mostly repeats.", "note": "This is one small glass. Its step scatters from glass to glass by 0.6 to 1.2 V, depending on the layer, so only the mean of many is a prediction. A state's shares are as the DFT code divides it among the atoms, and another division would give other shares.", "zero_of_the_shifts": "The blank only adds HfO₂ to HfO₂, which should shift nothing, yet its vacuum step lies 0.26 ± 0.05 V from that of the stack with no layer, for an unknown cause. So the zero of these shifts is unsure by about that much, and those from the blank were mostly more negative than the measured ones.", "threshold_shift_of_all_cells_V": {"mean": -1.13, "standard_error": 0.084, "cells": 127, "mean_from_the_stack_with_no_layer": -0.869}, "r2SCAN": {"vacuum_step_hafnia_less_silica_eV": 0.688, "slab_gap_eV": 3.471, "highest_filled_state_shares": {"O": 0.96, "Si": 0.0, "Hf": 0.04, "Zr": 0.0, "Rb": 0.0}, "lowest_empty_state_shares": {"O": 0.68, "Si": 0.27, "Hf": 0.01, "Zr": 0.03, "Rb": 0.02}, "threshold_shift_V": -2.039, "largest_force_left_eV_per_angstrom": 0.105, "dopants": {"Rb": {"effective_coordination_number": 8.26, "oxygen_bond_angstrom": 3.033, "share_of_its_oxygens_on_Si": 0.33, "share_of_its_oxygens_on_Hf": 0.7}, "Zr": {"effective_coordination_number": 5.17, "oxygen_bond_angstrom": 2.079, "share_of_its_oxygens_on_Si": 0.33, "share_of_its_oxygens_on_Hf": 0.61}}, "Si_O_Si_bridges": 45, "oxygens_on_one_Si": 6, "O_O_bonds": 0}, "structure_from_the_learned_potentials": {"cell_angstrom": [10.5, 10.5, 29.0], "elements": "O O O O Si O O Si O Si O Si O O O O O Si Si O O Si Si Si O Si O O O Si O O O Si Si O O O Si O Si O O Si O Si O O Si O O O O O Si O O O O O O Si O Si Si O O O Si O O Si O O Hf O O O O O Hf O Hf Hf O O O Hf Hf O Hf Hf O O Hf Hf O O O O O O O O O Hf O O Hf Hf O O O O O O O Hf O O O Hf Hf Hf O Hf Hf O O O Hf O O O Hf O O O Hf O Hf O Hf O O O O Zr Zr Zr Rb O Zr O O O O Rb O Rb O Rb", "tags": "111010101100111010101010011111110101000001110000000000011001110011110001112212122212112122222111111122121221212212112121112111222212211221112122111111111111111111", "positions_angstrom": [[4.183, 2.712, 14.791], [7.703, 8.155, 9.725], [8.37, 8.36, 14.207], [5.884, 2.443, 5.477], [0.722, 1.741, 11.562], [0.564, 1.267, 5.392], [7.113, 2.325, 12.345], [8.22, 1.629, 8.277], [8.964, 6.006, 9.205], [4.005, 5.171, 10.35], [4.979, 0.571, 7.243], [3.121, 4.092, 7.66], [6.696, 8.307, 12.19], [0.602, 9.266, 9.695], [0.983, 7.791, 11.871], [8.508, 2.124, 5.238], [9.212, 9.209, 11.586], [9.2, 8.319, 5.855], [1.608, 8.241, 8.942], [8.0, 7.351, 5.249], [5.567, 1.083, 9.738], [5.835, 0.018, 8.496], [7.998, 8.161, 11.299], [1.862, 1.843, 8.755], [3.276, 1.653, 5.609], [4.472, 7.767, 9.03], [8.299, 1.929, 9.837], [3.186, 4.958, 8.993], [2.833, 5.724, 11.415], [1.39, 6.368, 11.033], [9.704, 2.182, 11.928], [1.239, 6.76, 9.482], [7.012, 6.582, 7.526], [9.154, 5.476, 10.698], [3.934, 6.487, 6.147], [3.102, 8.502, 9.553], [9.583, 1.3, 7.474], [5.411, 6.386, 5.453], [4.66, 1.943, 6.427], [0.157, 7.94, 5.205], [6.974, 6.236, 5.924], [0.89, 0.089, 11.943], [3.173, 1.878, 9.715], [8.261, 2.606, 11.306], [1.915, 0.639, 7.663], [9.534, 1.0, 5.871], [1.792, 3.168, 7.792], [2.84, 7.321, 5.288], [8.152, 7.243, 8.486], [7.395, 0.229, 8.089], [2.162, 9.77, 5.402], [4.149, 7.168, 7.589], [7.429, 4.682, 5.606], [3.195, 5.057, 6.372], [1.643, 8.293, 5.785], [8.283, 4.213, 11.028], [4.905, 6.545, 10.055], [9.048, 9.944, 5.604], [7.467, 2.858, 7.519], [8.648, 6.689, 11.731], [4.744, 3.764, 10.691], [6.84, 8.825, 13.788], [4.41, 3.12, 7.516], [1.981, 0.748, 6.018], [4.534, 2.052, 10.604], [0.73, 1.82, 9.922], [5.502, 8.992, 8.875], [4.501, 1.522, 12.107], [7.337, 3.072, 5.911], [9.196, 7.953, 7.458], [1.437, 8.235, 7.382], [0.304, 9.233, 11.279], [1.654, 2.567, 12.562], [0.211, 10.0, 16.352], [2.172, 0.46, 23.367], [0.42, 6.859, 23.791], [8.129, 3.722, 17.497], [2.175, 9.707, 21.782], [6.671, 0.423, 18.884], [5.673, 9.714, 21.779], [9.171, 0.462, 23.365], [5.672, 7.187, 21.98], [0.659, 1.226, 17.124], [5.672, 0.464, 23.363], [8.953, 7.815, 17.715], [1.208, 0.253, 18.989], [5.672, 1.937, 21.973], [9.171, 8.855, 16.143], [7.423, 8.301, 22.263], [7.423, 4.419, 23.736], [5.672, 5.714, 23.368], [0.424, 3.047, 22.265], [3.923, 4.418, 23.739], [0.499, 2.898, 20.088], [9.176, 7.392, 19.585], [1.64, 6.502, 16.185], [4.8, 0.191, 15.297], [0.149, 5.316, 17.006], [8.261, 5.6, 14.896], [5.442, 2.33, 17.642], [0.422, 4.417, 23.736], [9.173, 7.182, 21.97], [9.408, 1.738, 18.035], [7.425, 6.861, 23.79], [7.36, 8.221, 20.115], [7.423, 3.051, 22.262], [2.172, 7.18, 21.977], [2.346, 2.322, 17.85], [3.921, 8.299, 22.267], [9.134, 3.54, 19.378], [7.423, 9.669, 23.738], [0.421, 9.666, 23.733], [7.367, 2.912, 20.091], [2.172, 1.93, 21.975], [4.094, 0.525, 19.73], [3.881, 8.378, 20.091], [3.92, 6.86, 23.795], [5.528, 1.971, 19.635], [9.173, 1.933, 21.975], [9.156, 5.488, 19.39], [3.877, 3.045, 20.147], [2.254, 1.784, 19.771], [3.922, 3.05, 22.264], [4.43, 8.846, 16.187], [5.451, 8.305, 17.79], [2.212, 8.965, 19.086], [2.172, 5.71, 23.368], [5.672, 4.465, 21.781], [3.922, 1.61, 23.791], [3.924, 9.668, 23.74], [7.473, 1.606, 17.16], [7.421, 1.611, 23.788], [9.17, 9.71, 21.78], [2.107, 7.389, 17.909], [5.696, 9.261, 19.499], [9.173, 4.459, 21.779], [0.422, 1.608, 23.794], [2.535, 4.798, 15.551], [9.358, 4.322, 16.049], [10.485, 2.7, 15.667], [9.172, 5.713, 23.362], [2.022, 1.445, 15.454], [0.423, 8.296, 22.262], [2.174, 4.459, 21.784], [6.728, 10.395, 13.562], [0.475, 8.188, 20.054], [5.75, 8.134, 14.702], [5.777, 1.649, 13.836], [1.79, 3.256, 14.545], [3.816, 1.53, 16.457], [5.44, 5.239, 15.424], [3.123, 7.639, 15.37], [9.599, 6.429, 13.814], [3.206, 10.03, 17.331], [7.908, 10.342, 16.369], [7.1, 2.273, 15.292], [0.177, 5.309, 11.27], [3.528, 9.361, 12.796], [0.13, 7.485, 15.146], [3.825, 5.655, 19.535], [0.213, 4.853, 14.151], [9.271, 0.754, 14.038]]}, "structure_after_r2SCAN": {"cell_angstrom": [10.5, 10.5, 29.0], "elements": "O O O O Si O O Si O Si O Si O O O O O Si Si O O Si Si Si O Si O O O Si O O O Si Si O O O Si O Si O O Si O Si O O Si O O O O O Si O O O O O O Si O Si Si O O O Si O O Si O O Hf O O O O O Hf O Hf Hf O O O Hf Hf O Hf Hf O O Hf Hf O O O O O O O O O Hf O O Hf Hf O O O O O O O Hf O O O Hf Hf Hf O Hf Hf O O O Hf O O O Hf O O O Hf O Hf O Hf O O O O Zr Zr Zr Rb O Zr O O O O Rb O Rb O Rb", "tags": "111010101100111010101010011111110101000001110000000000011001110011110001112212122212112122222111111122121221212212112121112111222212211221112122111111111111111111", "positions_angstrom": [[4.053, 2.55, 14.763], [7.712, 8.155, 9.713], [8.235, 8.178, 14.166], [5.884, 2.443, 5.477], [0.708, 1.713, 11.567], [0.564, 1.267, 5.392], [7.074, 2.244, 12.332], [8.22, 1.629, 8.277], [8.939, 5.978, 9.183], [3.999, 5.162, 10.358], [4.979, 0.571, 7.243], [3.121, 4.092, 7.66], [6.628, 8.219, 12.112], [0.552, 9.225, 9.68], [0.966, 7.766, 11.832], [8.508, 2.124, 5.238], [9.183, 9.171, 11.6], [9.2, 8.319, 5.855], [1.584, 8.217, 8.948], [8.0, 7.351, 5.249], [5.573, 1.087, 9.722], [5.835, 0.018, 8.496], [7.978, 8.117, 11.3], [1.862, 1.843, 8.755], [3.276, 1.653, 5.609], [4.458, 7.766, 9.036], [8.307, 1.926, 9.829], [3.198, 4.953, 8.987], [2.815, 5.71, 11.401], [1.367, 6.339, 11.024], [9.686, 2.145, 11.932], [1.237, 6.723, 9.461], [7.012, 6.582, 7.526], [9.131, 5.435, 10.678], [3.934, 6.487, 6.147], [3.081, 8.497, 9.544], [9.583, 1.3, 7.474], [5.411, 6.386, 5.453], [4.66, 1.943, 6.427], [0.157, 7.94, 5.205], [6.974, 6.236, 5.924], [0.865, 0.058, 11.918], [3.189, 1.878, 9.673], [8.236, 2.564, 11.324], [1.915, 0.639, 7.663], [9.534, 1.0, 5.871], [1.792, 3.168, 7.792], [2.84, 7.321, 5.288], [8.152, 7.243, 8.486], [7.395, 0.229, 8.089], [2.162, 9.77, 5.402], [4.149, 7.168, 7.589], [7.429, 4.682, 5.606], [3.195, 5.057, 6.372], [1.643, 8.293, 5.785], [8.268, 4.177, 11.04], [4.891, 6.543, 10.051], [9.048, 9.944, 5.604], [7.467, 2.858, 7.519], [8.636, 6.646, 11.702], [4.735, 3.752, 10.693], [6.734, 8.692, 13.729], [4.41, 3.12, 7.516], [1.981, 0.748, 6.018], [4.527, 2.039, 10.597], [0.735, 1.808, 9.918], [5.488, 8.992, 8.864], [4.446, 1.451, 12.066], [7.337, 3.072, 5.911], [9.196, 7.953, 7.458], [1.437, 8.235, 7.382], [0.271, 9.203, 11.275], [1.657, 2.542, 12.531], [-0.008, 9.886, 16.18], [1.972, -0.007, 23.293], [0.22, 6.392, 23.717], [7.99, 3.524, 17.525], [1.976, 9.24, 21.708], [6.408, -0.016, 18.839], [5.473, 9.247, 21.705], [8.972, -0.006, 23.291], [5.473, 6.72, 21.906], [0.502, 1.038, 17.045], [5.472, -0.003, 23.289], [8.802, 7.57, 17.658], [1.021, -0.097, 18.833], [5.472, 1.47, 21.899], [9.006, 8.661, 16.108], [7.224, 7.834, 22.189], [7.223, 3.951, 23.662], [5.472, 5.246, 23.294], [0.224, 2.579, 22.191], [3.724, 3.951, 23.665], [0.313, 2.52, 20.02], [9.012, 7.048, 19.507], [1.554, 6.333, 15.978], [4.668, 0.016, 15.157], [0.114, 5.23, 17.016], [8.263, 5.316, 14.857], [5.285, 1.994, 17.634], [0.223, 3.949, 23.662], [8.973, 6.715, 21.896], [9.233, 1.495, 17.957], [7.226, 6.394, 23.716], [7.157, 7.756, 20.025], [7.224, 2.584, 22.188], [1.973, 6.712, 21.903], [2.18, 2.043, 17.834], [3.722, 7.832, 22.193], [8.941, 3.192, 19.423], [7.223, 9.202, 23.664], [0.221, 9.199, 23.659], [7.162, 2.454, 20.001], [1.973, 1.462, 21.901], [3.791, 0.082, 19.688], [3.704, 7.905, 19.995], [3.721, 6.392, 23.721], [5.317, 1.514, 19.629], [8.974, 1.465, 21.901], [9.125, 5.146, 19.357], [3.683, 2.626, 20.075], [2.086, 1.366, 19.723], [3.722, 2.583, 22.19], [4.268, 8.634, 16.039], [5.267, 7.96, 17.61], [2.045, 8.651, 19.089], [1.972, 5.243, 23.294], [5.472, 3.998, 21.707], [3.722, 1.142, 23.717], [3.724, 9.201, 23.666], [7.289, 1.338, 17.158], [7.222, 1.144, 23.714], [8.97, 9.243, 21.706], [1.986, 7.309, 17.672], [5.506, 8.755, 19.394], [8.974, 3.992, 21.705], [0.223, 1.141, 23.72], [2.565, 4.599, 15.727], [9.284, 4.182, 16.18], [10.434, 2.654, 15.656], [8.972, 5.245, 23.288], [1.888, 1.288, 15.396], [0.224, 7.829, 22.188], [1.975, 3.991, 21.71], [6.652, 10.269, 13.514], [0.35, 7.768, 19.968], [5.608, 7.979, 14.574], [5.659, 1.506, 13.846], [1.836, 3.155, 14.567], [3.661, 1.258, 16.432], [5.491, 4.874, 16.09], [2.945, 7.52, 15.115], [9.551, 6.255, 13.798], [3.148, 9.88, 17.183], [7.68, 10.103, 16.319], [6.956, 2.082, 15.314], [0.161, 5.266, 11.229], [3.535, 9.199, 12.673], [-0.041, 7.382, 15.111], [2.205, 4.999, 19.273], [0.443, 4.927, 14.143], [9.151, 0.679, 14.021]]}, "run_times": ["melt and quench of 2 cells with the learned potential PET-MAD, 64 runs (162 atoms): 2,123 to 4,220 s each on 4 vCPUs (AMD EPYC, Intel Xeon).", "r²SCAN relaxation, 127 runs (162 atoms): 100 to 1,238 s each on 16 vCPUs (AMD EPYC, Intel Xeon).", "HSE06 single point, 4 runs (162 atoms): 411 to 592 s each on 16 vCPUs (AMD EPYC)."]}